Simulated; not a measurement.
{"series": "Knocking Al, kicked with one shared ligand, off bare Al(111), along the normal, after a modification (added F)", "what_changes": "the coverage, and with it the site", "about": "These values are gathered from the members' own records, and the series may have further members that aren't given here. A pair of members is compared in the methods that have both. The methods disagree on it if two put it in opposite orders, each by more than any stated margin, and it's otherwise too close to tell if one is within that margin. Signs are counted likewise. A percentage is null where the mean size is within the margin. Agreement between methods doesn't show that they're right.", "quantities": [{"quantity": "the least kick that takes it off, in eV", "methods_and_checks": ["Molecular dynamics in r²SCAN in VASP, on few k-points, with each threshold found to within 3%. Where surfaces are compared, each has one site, chosen for its few bonds to the host, and beside a foreign atom if any is. It needn't be the easiest site. A group's atoms all get the same velocity, and the threshold for a recoil of just one of them could be quite different. A sample was searched again in other functionals. Three thresholds in r²SCAN were checked against electron-beam damage. A threshold's largest part is the energy to free an atom, which was checked by 24 elements' cohesive energies, without zero-point or spin–orbit terms. In r²SCAN those are a mean of 0.36 eV (6%) off, and the differences between elements 0.51 eV (25%), of which 94% have the right sign. The three thresholds meet the marks that were set beforehand, but those differences miss theirs, of 20%, so a comparison between elemental solids is rough."], "members": [{"member": "3 in the cell, or 3.6 per nm²: AlF from atom 54, with 9 bonds to Al", "note": "It probably has to squeeze past another atom.", "r²SCAN": 4.81}, {"member": "4 in the cell, or 4.8 per nm²: AlF from atom 52, with 9 bonds to Al", "note": "It probably has to squeeze past another atom.", "r²SCAN": 5.34}, {"member": "6 in the cell, or 7.3 per nm²: AlF from atom 56, with 8 bonds to Al", "r²SCAN": 5.22}, {"member": "9 in the cell, or 10.9 per nm²: AlF from atom 54, with 7 bonds to Al", "note": "It probably has to squeeze past another atom.", "r²SCAN": 4.26}, {"member": "12 in the cell, or 14.5 per nm²: AlF from atom 59, with 8 bonds to Al and F", "note": "AlF₃ leaves. Its own record lists doubts.", "r²SCAN": 14.5}, {"member": "18 in the cell, or 21.8 per nm²: AlF from atom 59, with 9 bonds to Al and F", "note": "AlF₃ leaves.", "r²SCAN": 12.6}]}, {"quantity": "the frozen removal energy, in eV", "methods_and_checks": ["In VASP, on few k-points. The energy to take the kicked atoms far away with every atom frozen, theirs and the slab's, as single points on the r²SCAN structure. The slab and the free atoms are each neutral, and each the lowest that a few starting spins led to. The other methods start from r²SCAN's electronic states, and only rVV10 has long-range dispersion. Nothing relaxes, so it's more than a desorption energy. It can't be measured."], "members": [{"member": "3 in the cell, or 3.6 per nm²: AlF from atom 54, with 9 bonds to Al", "r²SCAN": 3.83, "r²SCAN+rVV10": 4.03, "PBEsol": 3.74, "RPBE": 2.82}, {"member": "4 in the cell, or 4.8 per nm²: AlF from atom 52, with 9 bonds to Al", "r²SCAN": 5.1, "r²SCAN+rVV10": 5.3, "PBEsol": 5.0, "RPBE": 4.03}, {"member": "6 in the cell, or 7.3 per nm²: AlF from atom 56, with 8 bonds to Al", "r²SCAN": 4.17, "r²SCAN+rVV10": 4.38, "PBEsol": 3.96, "RPBE": 3.09}, {"member": "9 in the cell, or 10.9 per nm²: AlF from atom 54, with 7 bonds to Al", "r²SCAN": 4.59, "r²SCAN+rVV10": 4.8, "PBEsol": 4.42, "RPBE": 3.52}, {"member": "12 in the cell, or 14.5 per nm²: AlF from atom 59, with 8 bonds to Al and F", "note": "Its own record lists doubts.", "r²SCAN": 9.95, "r²SCAN+rVV10": 10.17, "PBEsol": 9.24, "RPBE": 7.66}, {"member": "18 in the cell, or 21.8 per nm²: AlF from atom 59, with 9 bonds to Al and F", "r²SCAN": 10.95, "r²SCAN+rVV10": 11.2, "PBEsol": 10.21, "RPBE": 8.59}], "agreement": {"margin": 0.1, "all methods": {"on_each_member's_sign": {"agree": 6, "disagree": 0}, "on_each_pair's_order": {"agree": 15, "disagree": 0}}, "r²SCAN+rVV10 against r²SCAN": {"on_each_member's_sign": {"agree": 6, "disagree": 0}, "on_each_pair's_order": {"agree": 15, "disagree": 0}, "mean_difference": 0.215, "mean_absolute_difference_as_percent_of_the_mean_size": 3.3, "mean_absolute_difference_in_changes_between_members_as_percent_of_their_mean_size": 0.6}, "PBEsol against r²SCAN": {"on_each_member's_sign": {"agree": 6, "disagree": 0}, "on_each_pair's_order": {"agree": 15, "disagree": 0}, "mean_difference": -0.337, "mean_absolute_difference_as_percent_of_the_mean_size": 5.2, "mean_absolute_difference_in_changes_between_members_as_percent_of_their_mean_size": 9.6}, "RPBE against r²SCAN": {"on_each_member's_sign": {"agree": 6, "disagree": 0}, "on_each_pair's_order": {"agree": 15, "disagree": 0}, "mean_difference": -1.48, "mean_absolute_difference_as_percent_of_the_mean_size": 23.0, "mean_absolute_difference_in_changes_between_members_as_percent_of_their_mean_size": 19.5}}}]}